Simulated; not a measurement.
{"formula": "Tl2CaF8", "space_group": "C2/m", "property": "band gap", "method": {"name": "HSE06, without phonons or spin–orbit coupling, but for the values that name the coupling", "program": "dft"}, "notes": ["HSE06's band edges were sought on its k-mesh, at points where the ground state's bands lie at or near their edges, and where its own levels pointed to a narrower gap. So a place that symmetry doesn't fix is usually taken from those bands, and is only rough.", "The change that spin–orbit coupling makes to the gap is from HSE06 made self-consistent with it.", "Coordinates of k are in the reciprocal axes of the conventional cell."], "values": {"band_gap_eV": 4.85, "gap_type": "indirect", "valence_top_at": "near k = (0.29, 0.39, 0.13)", "conduction_bottom_at": "Γ", "least_direct_gap_eV": 4.91, "least_direct_gap_at": "Γ", "band_gap_with_spin_orbit_eV": 4.83, "least_direct_gap_with_spin_orbit_eV": 4.9}, "structure": {"cell": {"a": 9.324, "b": 6.919, "c": 5.434, "beta": 103.74}, "sites": [["Tl", "4i", 0.3212, 0, 0.5596], ["Ca", "2a", 0, 0, 0], ["F", "4i", 0.1742, 0, 0.7945], ["F", "4i", 0.4354, 0, 0.2565], ["F", "8j", 0.1443, 0.1933, 0.3024]], "relaxed_in": "r²SCAN", "starting_structure": "a calculated one from the Alexandria database"}, "ground_state": {"method": "r²SCAN", "program": "dft", "energy_above_hull_meV_per_atom": 31, "band_gap_eV": 3.56, "band_gap_with_spin_orbit_eV": 3.55, "magnetic_order": "none"}, "notes_on_the_results": {"on_the_method": {"known_error": "In our tests on ten ionic halides to which it gave 4 to 6 eV, HSE06 was 1.1 to 2.6 eV narrower than the measured band gap."}}, "run_times": {"this_property": ["HSE06 single point with band energies, 2 runs (11 atoms): 10 s (36 k-points, bands at 6 k-points) and 12 s (3×3×3 k-mesh, bands at 1 k-point) on 16 vCPUs (Intel Xeon).", "HSE06+SOC single point with band energies (11 atoms, 3×3×3 k-mesh, bands at 1 k-point): 21 s on 16 vCPUs (AMD EPYC).", "Together these used 11 vCPU-minutes."]}}